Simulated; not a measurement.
{"formula": "Co2Ir3Pt2", "space_group": "Cmmm", "property": "orbital make-up of the electronic states", "method": {"name": "r²SCAN, with Löwdin's projections of the states", "program": "our DFT code", "known_error": "In our tests on 61 crystals, our DFT code and VASP agreed within 0.05 eV on a centre and 1 point on a share nine times in ten, but another choice of orbitals often changes a share by 10 to 60% of itself, and typically moves a centre by 0.1 eV, or by 0.3 for an early metal's d and 0.7 for a metal's p."}, "notes": ["Our DFT code projects the states on free atoms' orbitals, made orthogonal by Löwdin's method, and our own script averages over energy, so counts and shares are approximate.", "A shell's centre is the mean energy of the middle 80% of its filled states, over all its element's atoms, and its marks are the means around their 10% and 90% points. Its count includes its share of the bonds, so a formally empty shell has one too.", "Energies are from the Fermi level, and states are counted down to −12 eV. A shell may have gaps between its marks, so its centre is a mean and needn't be a level. Weight in a distant band can pull a mark far out, and the centre too.", "Densities of states are of both spins, and are converged to about 5%, except beside narrow peaks and in dips. Those at the Fermi level are averaged over about 0.1 eV, so beside a steep edge they take in its tail.", "The rest of the states lies in shells that aren't named, such as most elements' outer s, or in no orbital, as between the atoms. Most metals' empty p shells aren't projected on, so their neighbours' counts and shares take in part of that weight.", "These states are calculated without spin–orbit coupling, which would split Ir 5d and Pt 5d.", "The remaining notes are on the crystal's structure and ground state.", "r²SCAN puts the magnetic metals Cr, Fe and Co too low in energy beside many of their compounds, so one that has been made can seem unstable, most of all where that element is among its competing phases.", "r²SCAN can give a metal moments that are too large, or that the real one lacks, and can choose the wrong order."], "caution": "The crystal's structure or ground state is in some doubt; see the notes after the results.", "structure": {"cell": {"a": 2.693, "b": 26.785, "c": 2.693}, "sites": [["Co", "4i", 0, 0.139, 0], ["Ir", "2a", 0, 0, 0], ["Ir", "4j", 0, 0.4284, 0.5], ["Pt", "4j", 0, 0.2942, 0.5]], "relaxed_in": "r²SCAN", "starting_structure": "a calculated one from the Alexandria database"}, "values": {"filled_shells": {"Co 3d": {"electrons_per_atom": 7.6, "centre_eV": -2.81, "lower_mark_eV": -5.2, "upper_mark_eV": -0.6}, "Ir 5d": {"electrons_per_atom": 7.9, "centre_eV": -3.81, "lower_mark_eV": -6.8, "upper_mark_eV": -0.9}, "Pt 5d": {"electrons_per_atom": 8.9, "centre_eV": -3.52, "lower_mark_eV": -5.9, "upper_mark_eV": -1.0}}, "states_at_the_fermi_level_per_eV_per_atom": 0.91, "mean_states_per_eV_per_atom_in_ranges_from_the_fermi_level": {"−1.5 to 0 eV": 1.19, "−0.3 to 0 eV": 0.98, "0 to 0.3 eV": 0.91, "0 to 1.5 eV": 0.95}, "shares_at_the_fermi_level_percent": {"Co 3d": 39, "Ir 5d": 35, "Pt 5d": 19, "the rest": 7}, "states_at_the_fermi_level_per_eV_per_atom_of_its_element": {"Co 3d": 1.25, "Ir 5d": 0.75, "Pt 5d": 0.59}}, "ground_state": {"method": "r²SCAN", "program": "our DFT code", "energy_above_hull_meV_per_atom": 81, "magnetic_order": "antiferromagnetic", "kind_of_order_is_decided_in_this_method": false}, "notes_on_the_results": {"notes": ["Within 1.5 eV of the Fermi level the density of states, per eV and atom and averaged over about 0.1 eV, is highest (1.38) at the lower end of that range. Within 1.5 eV of the Fermi level it is lowest (0.57) at the upper end of that range.", "The remaining notes are on the crystal's structure and ground state.", "The magnetic order is undecided, since the lowest states are too close to rank with confidence."]}, "run_times": {"this_property": ["Our DFT code, r²SCAN single point with density of states (14 atoms, 507 k-points, 1,728-point k-mesh for the density of states, spin-polarised): 2.5 min on 16 vCPUs (Intel Xeon)."]}}